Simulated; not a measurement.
{"material": "amorphous P₀.₇Ta₀.₃O₂.₅ on GaN", "family": "amorphous insulators on GaN and silicon carbide", "design": {"channel": "GaN", "host": "P", "guest": "Ta", "share": 0.3, "nitrogen": 0}, "what": "one periodic stack of amorphous P₀.₇Ta₀.₃O₂.₅ and GaN(0001), with two interfaces", "formula": "Ga120Ta9H18N120O84P21", "method": "Quenched from the melt with the learned potential PET-MAD, and partly relaxed in r²SCAN with the channel's inner planes held. The barriers use this stack's line-up, HSE06 edges for the channel, and dielectric-dependent PBE0 edges for the vibrating glass. The channel is two mirrored halves, whose backs are capped with hydrogen and face each other across a gap.", "check_against_measurements": {"summary": "Barriers for holes were compared with 18 photoemission values from three groups, mostly of simple oxides on GaN. A change of insulator within one group's values was 0.63 eV off, against 1.03 eV for predicting no change, but among the metal oxides alone it was hardly better than predicting no change. Barriers for electrons failed the same check (1.6 eV off, no better than no change), and oxynitrides, the interface's own dipole and the other properties are unchecked.", "properties": {"barrier for holes": {"bar": "missed, with an error in a change of 0.63 eV, where 0.5 was allowed and predicting no change gives 1.03", "least_change_taken_as_resolved": "0.65 eV"}}, "failed": {"barrier for electrons": "an error in a change of 1.63 eV, against a bar of 0.50 and 1.60 for predicting no change"}}, "known_limit": "Against 12 measured cases on GaN and SiC, ten of this method's conduction edges were within about 0.8 eV, as often high as low. MgO's was about 3 eV too low, and that of an oxide of Al and Ti 1.5 eV too high. So a change in the barrier for electrons between insulators was no better than predicting none.", "caveats": ["By our own rule, a cell is partly crystallised if its cations' strongest Bragg peak is over half a perfect crystal's. Glassy ones have 0.15 to 0.4 of it, and some lie between.", "The hybrid's gaps of these glasses can miss those of real films by about 2 eV either way. Silica's is 9.9 eV against a measured 8.9 (Afanas'ev and Stesmans, 2000), and MgO's barriers on GaN are 2.3 eV for holes and 0.1 for electrons, against a measured 1.2 and 2.8 (Supardan and colleagues, 2019)."], "quench_ps": 13.8, "partly_crystallised": false, "strongest_bragg_peak_of_the_cations": 0.333, "barriers_ev": {"electrons": 3.383, "holes": 0.162}, "r2scan_gap_at_one_k_point_ev": 0.97, "largest_force_left_ev_angstrom": 1.099, "structure_from_learned_potential": {"lattice_angstrom": [[9.567, 5.524, 0.0], [-9.567, 5.524, 0.0], [0.0, 0.0, 47.117]], "sites_fractional": [["Ga", 0.0012, 0.4972, 0.593], ["Ga", 0.1623, 0.833, 0.5987], ["Ga", 0.9995, 0.003, 0.5957], ["Ga", 0.1696, 0.3335, 0.5974], ["Ga", 0.3354, 0.6685, 0.5887], ["Ga", 0.3372, 0.1677, 0.5942], ["Ga", 0.505, 0.5037, 0.5937], ["Ga", 0.6682, 0.8339, 0.5945], ["Ga", 0.4999, 0.0017, 0.5936], ["Ga", 0.6707, 0.3352, 0.5941], ["Ga", 0.8392, 0.6671, 0.5971], ["Ga", 0.8378, 0.1667, 0.5951], ["N", 0.1695, 0.6703, 0.5821], ["N", 0.3315, 0.9982, 0.5808], ["N", 0.1696, 0.1687, 0.5827], ["N", 0.334, 0.5, 0.5822], ["N", 0.5007, 0.8354, 0.5809], ["N", 0.5035, 0.3356, 0.5816], ["N", 0.6704, 0.6694, 0.581], ["N", 0.8336, 1.0, 0.5812], ["N", 0.6707, 0.1671, 0.5821], ["N", 0.8358, 0.5013, 0.5809], ["N", 0.0009, 0.838, 0.583], ["N", 0.0053, 0.3315, 0.5813], ["Ga", 0.166, 0.6684, 0.5398], ["Ga", 0.3322, 0.9991, 0.5402], ["Ga", 0.1667, 0.1665, 0.5408], ["Ga", 0.3328, 0.4981, 0.5397], ["Ga", 0.5016, 0.8349, 0.5392], ["Ga", 0.5005, 0.3332, 0.54], ["Ga", 0.6681, 0.6676, 0.5402], ["Ga", 0.8338, 0.0, 0.5402], ["Ga", 0.6678, 0.167, 0.5403], ["Ga", 0.8332, 0.501, 0.54], ["Ga", 0.0001, 0.8339, 0.5412], ["Ga", 0.0009, 0.3325, 0.5402], ["N", 0.0, 0.5, 0.5268], ["N", 0.1667, 0.8333, 0.5268], ["N", 0.0, 0.0, 0.5268], ["N", 0.1667, 0.3333, 0.5268], ["N", 0.3333, 0.6667, 0.5268], ["N", 0.3333, 0.1667, 0.5268], ["N", 0.5, 0.5, 0.5268], ["N", 0.6667, 0.8333, 0.5268], ["N", 0.5, 0.0, 0.5268], ["N", 0.6667, 0.3333, 0.5268], ["N", 0.8333, 0.6667, 0.5268], ["N", 0.8333, 0.1667, 0.5268], ["Ga", 0.0, 0.5, 0.4852], ["Ga", 0.1667, 0.8333, 0.4852], ["Ga", 0.0, 0.0, 0.4852], ["Ga", 0.1667, 0.3333, 0.4852], ["Ga", 0.3333, 0.6667, 0.4852], ["Ga", 0.3333, 0.1667, 0.4852], ["Ga", 0.5, 0.5, 0.4852], ["Ga", 0.6667, 0.8333, 0.4852], ["Ga", 0.5, 0.0, 0.4852], ["Ga", 0.6667, 0.3333, 0.4852], ["Ga", 0.8333, 0.6667, 0.4852], ["Ga", 0.8333, 0.1667, 0.4852], ["N", 0.1667, 0.6667, 0.4717], ["N", 0.3333, 1.0, 0.4717], ["N", 0.1667, 0.1667, 0.4717], ["N", 0.3333, 0.5, 0.4717], ["N", 0.5, 0.8333, 0.4717], ["N", 0.5, 0.3333, 0.4717], ["N", 0.6667, 0.6667, 0.4717], ["N", 0.8333, 1.0, 0.4717], ["N", 0.6667, 0.1667, 0.4717], ["N", 0.8333, 0.5, 0.4717], ["N", 0.0, 0.8333, 0.4717], ["N", 1.0, 0.3333, 0.4717], ["Ga", 0.1667, 0.6667, 0.4301], ["Ga", 0.3333, 1.0, 0.4301], ["Ga", 0.1667, 0.1667, 0.4301], ["Ga", 0.3333, 0.5, 0.4301], ["Ga", 0.5, 0.8333, 0.4301], ["Ga", 0.5, 0.3333, 0.4301], ["Ga", 0.6667, 0.6667, 0.4301], ["Ga", 0.8333, 1.0, 0.4301], ["Ga", 0.6667, 0.1667, 0.4301], ["Ga", 0.8333, 0.5, 0.4301], ["Ga", 0.0, 0.8333, 0.4301], ["Ga", 1.0, 0.3333, 0.4301], ["N", 0.0, 0.5, 0.4165], ["N", 0.1667, 0.8333, 0.4165], ["N", 0.0, 0.0, 0.4165], ["N", 0.1667, 0.3333, 0.4165], ["N", 0.3333, 0.6667, 0.4165], ["N", 0.3333, 0.1667, 0.4165], ["N", 0.5, 0.5, 0.4165], ["N", 0.6667, 0.8333, 0.4165], ["N", 0.5, 0.0, 0.4165], ["N", 0.6667, 0.3333, 0.4165], ["N", 0.8333, 0.6667, 0.4165], ["N", 0.8333, 0.1667, 0.4165], ["Ga", 0.0, 0.5, 0.375], ["Ga", 0.1667, 0.8333, 0.375], ["Ga", 0.0, 0.0, 0.375], ["Ga", 0.1667, 0.3333, 0.375], ["Ga", 0.3333, 0.6667, 0.375], ["Ga", 0.3333, 0.1667, 0.375], ["Ga", 0.5, 0.5, 0.375], ["Ga", 0.6667, 0.8333, 0.375], ["Ga", 0.5, 0.0, 0.375], ["Ga", 0.6667, 0.3333, 0.375], ["Ga", 0.8333, 0.6667, 0.375], ["Ga", 0.8333, 0.1667, 0.375], ["N", 0.1667, 0.6667, 0.3614], ["N", 0.3333, 1.0, 0.3614], ["N", 0.1667, 0.1667, 0.3614], ["N", 0.3333, 0.5, 0.3614], ["N", 0.5, 0.8333, 0.3614], ["N", 0.5, 0.3333, 0.3614], ["N", 0.6667, 0.6667, 0.3614], ["N", 0.8333, 1.0, 0.3614], ["N", 0.6667, 0.1667, 0.3614], ["N", 0.8333, 0.5, 0.3614], ["N", 0.0, 0.8333, 0.3614], ["N", 1.0, 0.3333, 0.3614], ["H", 0.3333, 1.0, 0.3398], ["H", 0.1667, 0.1667, 0.3398], ["H", 0.3333, 0.5, 0.3398], ["H", 0.5, 0.8333, 0.3398], ["H", 0.6667, 0.6667, 0.3398], ["H", 0.6667, 0.1667, 0.3398], ["H", 0.8333, 0.5, 0.3398], ["H", 0.0, 0.8333, 0.3398], ["H", 1.0, 0.3333, 0.3398], ["Ga", 0.0022, 0.4956, 0.0002], ["Ga", 0.1546, 0.8368, 0.9941], ["Ga", 0.9999, 0.0019, 0.0054], ["Ga", 0.1676, 0.3317, 0.999], ["Ga", 0.3408, 0.6762, 0.9966], ["Ga", 0.3324, 0.1667, 0.0014], ["Ga", 0.5079, 0.505, 0.9974], ["Ga", 0.669, 0.8331, 0.0041], ["Ga", 0.4948, 0.9961, 0.0006], ["Ga", 0.6665, 0.3271, 0.0014], ["Ga", 0.8326, 0.6565, 0.0019], ["Ga", 0.8283, 0.1595, 0.9996], ["N", 0.168, 0.6727, 0.0094], ["N", 0.3241, 0.995, 0.0125], ["N", 0.1695, 0.1707, 0.0157], ["N", 0.3364, 0.5038, 0.01], ["N", 0.501, 0.8335, 0.0147], ["N", 0.5012, 0.3352, 0.0123], ["N", 0.6691, 0.6641, 0.0144], ["N", 0.8341, 0.0016, 0.0161], ["N", 0.6628, 0.1599, 0.0141], ["N", 0.8342, 0.4912, 0.0157], ["N", 0.9955, 0.8298, 0.0138], ["N", 0.9995, 0.3268, 0.0128], ["Ga", 0.1675, 0.6688, 0.0533], ["Ga", 0.331, 0.9984, 0.0543], ["Ga", 0.1679, 0.1685, 0.0562], ["Ga", 0.3343, 0.5011, 0.0535], ["Ga", 0.4993, 0.8333, 0.0555], ["Ga", 0.5005, 0.3342, 0.0546], ["Ga", 0.6669, 0.6656, 0.0555], ["Ga", 0.8333, 0.001, 0.0566], ["Ga", 0.6663, 0.1654, 0.0553], ["Ga", 0.8336, 0.4984, 0.056], ["Ga", 0.0004, 0.8321, 0.0553], ["Ga", 0.9998, 0.3318, 0.0547], ["N", 0.0, 0.5, 0.0687], ["N", 0.1667, 0.8333, 0.0687], ["N", 0.0, 0.0, 0.0687], ["N", 0.1667, 0.3333, 0.0687], ["N", 0.3333, 0.6667, 0.0687], ["N", 0.3333, 0.1667, 0.0687], ["N", 0.5, 0.5, 0.0687], ["N", 0.6667, 0.8333, 0.0687], ["N", 0.5, 0.0, 0.0687], ["N", 0.6667, 0.3333, 0.0687], ["N", 0.8333, 0.6667, 0.0687], ["N", 0.8333, 0.1667, 0.0687], ["Ga", 0.0, 0.5, 0.1102], ["Ga", 0.1667, 0.8333, 0.1102], ["Ga", 0.0, 0.0, 0.1102], ["Ga", 0.1667, 0.3333, 0.1102], ["Ga", 0.3333, 0.6667, 0.1102], ["Ga", 0.3333, 0.1667, 0.1102], ["Ga", 0.5, 0.5, 0.1102], ["Ga", 0.6667, 0.8333, 0.1102], ["Ga", 0.5, 0.0, 0.1102], ["Ga", 0.6667, 0.3333, 0.1102], ["Ga", 0.8333, 0.6667, 0.1102], ["Ga", 0.8333, 0.1667, 0.1102], ["N", 0.1667, 0.6667, 0.1238], ["N", 0.3333, 1.0, 0.1238], ["N", 0.1667, 0.1667, 0.1238], ["N", 0.3333, 0.5, 0.1238], ["N", 0.5, 0.8333, 0.1238], ["N", 0.5, 0.3333, 0.1238], ["N", 0.6667, 0.6667, 0.1238], ["N", 0.8333, 1.0, 0.1238], ["N", 0.6667, 0.1667, 0.1238], ["N", 0.8333, 0.5, 0.1238], ["N", 0.0, 0.8333, 0.1238], ["N", 1.0, 0.3333, 0.1238], ["Ga", 0.1667, 0.6667, 0.1654], ["Ga", 0.3333, 1.0, 0.1654], ["Ga", 0.1667, 0.1667, 0.1654], ["Ga", 0.3333, 0.5, 0.1654], ["Ga", 0.5, 0.8333, 0.1654], ["Ga", 0.5, 0.3333, 0.1654], ["Ga", 0.6667, 0.6667, 0.1654], ["Ga", 0.8333, 1.0, 0.1654], ["Ga", 0.6667, 0.1667, 0.1654], ["Ga", 0.8333, 0.5, 0.1654], ["Ga", 0.0, 0.8333, 0.1654], ["Ga", 1.0, 0.3333, 0.1654], ["N", 0.0, 0.5, 0.1789], ["N", 0.1667, 0.8333, 0.1789], ["N", 0.0, 0.0, 0.1789], ["N", 0.1667, 0.3333, 0.1789], ["N", 0.3333, 0.6667, 0.1789], ["N", 0.3333, 0.1667, 0.1789], ["N", 0.5, 0.5, 0.1789], ["N", 0.6667, 0.8333, 0.1789], ["N", 0.5, 0.0, 0.1789], ["N", 0.6667, 0.3333, 0.1789], ["N", 0.8333, 0.6667, 0.1789], ["N", 0.8333, 0.1667, 0.1789], ["Ga", 0.0, 0.5, 0.2205], ["Ga", 0.1667, 0.8333, 0.2205], ["Ga", 0.0, 0.0, 0.2205], ["Ga", 0.1667, 0.3333, 0.2205], ["Ga", 0.3333, 0.6667, 0.2205], ["Ga", 0.3333, 0.1667, 0.2205], ["Ga", 0.5, 0.5, 0.2205], ["Ga", 0.6667, 0.8333, 0.2205], ["Ga", 0.5, 0.0, 0.2205], ["Ga", 0.6667, 0.3333, 0.2205], ["Ga", 0.8333, 0.6667, 0.2205], ["Ga", 0.8333, 0.1667, 0.2205], ["N", 0.1667, 0.6667, 0.2341], ["N", 0.3333, 1.0, 0.2341], ["N", 0.1667, 0.1667, 0.2341], ["N", 0.3333, 0.5, 0.2341], ["N", 0.5, 0.8333, 0.2341], ["N", 0.5, 0.3333, 0.2341], ["N", 0.6667, 0.6667, 0.2341], ["N", 0.8333, 1.0, 0.2341], ["N", 0.6667, 0.1667, 0.2341], ["N", 0.8333, 0.5, 0.2341], ["N", 0.0, 0.8333, 0.2341], ["N", 1.0, 0.3333, 0.2341], ["H", 0.3333, 1.0, 0.2557], ["H", 0.1667, 0.1667, 0.2557], ["H", 0.3333, 0.5, 0.2557], ["H", 0.5, 0.8333, 0.2557], ["H", 0.6667, 0.6667, 0.2557], ["H", 0.6667, 0.1667, 0.2557], ["H", 0.8333, 0.5, 0.2557], ["H", 0.0, 0.8333, 0.2557], ["H", 1.0, 0.3333, 0.2557], ["O", 0.3476, 0.8397, 0.9169], ["O", 0.169, 0.5731, 0.7721], ["Ta", 0.9764, 0.8903, 0.9317], ["P", 0.0153, 0.5864, 0.648], ["O", 0.4765, 0.0914, 0.7257], ["O", 0.9781, 0.0715, 0.7356], ["Ta", 0.247, 0.638, 0.6975], ["O", 0.3274, 0.8421, 0.7082], ["P", 0.7392, 0.9691, 0.9454], ["P", 0.9251, 0.0917, 0.6529], ["P", 0.2625, 0.706, 0.788], ["O", 0.8834, 0.8411, 0.8483], ["Ta", 0.3197, 0.2273, 0.7278], ["O", 0.9245, 0.848, 0.7075], ["O", 0.6403, 0.3544, 0.8706], ["O", 0.5996, 0.9247, 0.9295], ["O", 0.1694, 0.297, 0.9591], ["O", 0.8021, 0.6758, 0.7762], ["O", 0.0831, 0.8462, 0.9561], ["O", 0.8585, 0.6042, 0.9659], ["O", 0.8592, 0.4594, 0.9038], ["P", 0.6347, 0.6038, 0.9307], ["O", 0.7108, 0.3505, 0.6323], ["O", 0.0873, 0.5732, 0.7175], ["P", 0.9273, 0.7653, 0.8667], ["P", 0.7353, 0.4664, 0.8888], ["P", 0.5422, 0.7514, 0.7929], ["O", 0.5509, 0.6318, 0.911], ["O", 0.7578, 0.143, 0.8253], ["O", 0.7901, 0.1086, 0.9611], ["O", 0.2292, 0.3116, 0.7379], ["O", 0.7695, 0.4551, 0.7509], ["O", 0.7073, 0.8504, 0.9663], ["P", 0.722, 0.0689, 0.7986], ["Ta", 0.8398, 0.4563, 0.9455], ["P", 0.7257, 0.3865, 0.6638], ["O", 0.6379, 0.4628, 0.6694], ["O", 0.378, 0.1691, 0.633], ["O", 0.8491, 0.9775, 0.9247], ["Ta", 0.9613, 0.4592, 0.7514], ["O", 0.6891, 0.2762, 0.6843], ["P", 0.5344, 0.7001, 0.7326], ["O", 0.5824, 0.5969, 0.7383], ["O", 0.7999, 0.617, 0.8751], ["O", 0.3803, 0.6251, 0.7234], ["O", 0.0257, 0.0385, 0.9665], ["O", 0.0446, 0.2013, 0.6731], ["O", 0.6279, 0.6762, 0.673], ["O", 0.9873, 0.0192, 0.6349], ["O", 0.1858, 0.6995, 0.8182], ["O", 0.037, 0.3511, 0.7334], ["O", 0.2083, 0.4579, 0.6793], ["Ta", 0.6034, 0.8439, 0.6707], ["O", 0.3856, 0.6831, 0.802], ["O", 0.0029, 0.6798, 0.6255], ["O", 0.3229, 0.212, 0.821], ["O", 0.8119, 0.9969, 0.6729], ["O", 0.378, 0.0467, 0.6772], ["O", 0.2264, 0.9096, 0.6355], ["O", 0.5682, 0.9928, 0.6875], ["P", 0.0338, 0.6741, 0.8216], ["O", 0.4199, 0.4075, 0.7832], ["O", 0.839, 0.0729, 0.7794], ["O", 0.5433, 0.7839, 0.7602], ["O", 0.0376, 0.7276, 0.8526], ["O", 0.1724, 0.0364, 0.7188], ["P", 0.6359, 0.5815, 0.6513], ["O", 0.131, 0.0965, 0.922], ["O", 0.7914, 0.2672, 0.7369], ["O", 0.6244, 0.8164, 0.7125], ["O", 0.1445, 0.6688, 0.6655], ["Ta", 0.6168, 0.4934, 0.7709], ["O", 0.2178, 0.333, 0.6355], ["O", 0.7678, 0.6557, 0.6337], ["O", 0.9911, 0.4546, 0.9614], ["O", 0.9523, 0.3413, 0.7814], ["O", 0.794, 0.7268, 0.9327], ["P", 0.9582, 0.75, 0.7722], ["O", 0.5943, 0.6528, 0.7976], ["O", 0.6384, 0.8524, 0.6316], ["O", 0.0335, 0.7932, 0.8021], ["O", 0.6873, 0.3118, 0.9627], ["O", 0.3981, 0.7252, 0.9593], ["O", 0.6245, 0.8978, 0.8059], ["O", 0.3048, 0.1615, 0.7671], ["O", 0.8779, 0.1718, 0.6334], ["P", 0.1654, 0.1602, 0.9517], ["O", 0.298, 0.2879, 0.6838], ["O", 0.4876, 0.015, 0.6329], ["O", 0.0146, 0.897, 0.759], ["O", 0.009, 0.6676, 0.7561], ["O", 0.0054, 0.8351, 0.8948], ["P", 0.4431, 0.9897, 0.7012], ["O", 0.2973, 0.1631, 0.9626], ["O", 0.6258, 0.0969, 0.7779], ["P", 0.2017, 0.3251, 0.668], ["P", 0.3666, 0.0332, 0.6441], ["O", 0.4551, 0.9753, 0.9627], ["O", 0.5758, 0.5418, 0.9601], ["P", 0.4363, 0.8593, 0.9412], ["O", 0.1595, 0.2513, 0.789], ["O", 0.5047, 0.5114, 0.6328], ["O", 0.3209, 0.8424, 0.7744], ["O", 0.6687, 0.4825, 0.9189], ["O", 0.8837, 0.5165, 0.6679], ["O", 0.4119, 0.7311, 0.6684], ["O", 0.0221, 0.4702, 0.6314], ["P", 0.0135, 0.9578, 0.7275], ["P", 0.3053, 0.2549, 0.793], ["O", 0.919, 0.5363, 0.814], ["Ta", 0.0184, 0.2283, 0.7626], ["Ta", 0.6303, 0.2412, 0.753], ["O", 0.6067, 0.3335, 0.787], ["O", 0.521, 0.3397, 0.7367]]}, "structure_after_r2scan": {"lattice_angstrom": [[9.567, 5.524, 0.0], [-9.567, 5.524, 0.0], [0.0, 0.0, 47.117]], "sites_fractional": [["Ga", 0.0007, 0.4963, 0.5933], ["Ga", 0.1605, 0.8313, 0.5991], ["Ga", 0.9982, 0.0022, 0.5963], ["Ga", 0.1691, 0.3325, 0.5972], ["Ga", 0.3355, 0.6682, 0.5893], ["Ga", 0.3368, 0.1669, 0.5946], ["Ga", 0.5048, 0.5027, 0.5947], ["Ga", 0.667, 0.8329, 0.5956], ["Ga", 0.4985, 0.0002, 0.5941], ["Ga", 0.67, 0.3337, 0.5952], ["Ga", 0.8381, 0.6653, 0.5977], ["Ga", 0.8363, 0.1654, 0.5955], ["N", 0.1691, 0.6694, 0.582], ["N", 0.3307, 0.9974, 0.5809], ["N", 0.1689, 0.1671, 0.5827], ["N", 0.3345, 0.4996, 0.5823], ["N", 0.5007, 0.8352, 0.5811], ["N", 0.5035, 0.335, 0.5819], ["N", 0.6696, 0.6687, 0.5815], ["N", 0.8322, 0.9988, 0.5814], ["N", 0.6693, 0.1661, 0.5824], ["N", 0.8345, 0.4994, 0.5813], ["N", 0.9994, 0.8367, 0.5832], ["N", 0.0042, 0.3301, 0.5814], ["Ga", 0.1661, 0.6684, 0.5401], ["Ga", 0.3322, 0.9992, 0.5404], ["Ga", 0.1666, 0.1661, 0.541], ["Ga", 0.3332, 0.4982, 0.54], ["Ga", 0.5017, 0.8351, 0.5395], ["Ga", 0.5007, 0.3333, 0.5404], ["Ga", 0.6679, 0.6675, 0.5407], ["Ga", 0.8335, 0.9997, 0.5405], ["Ga", 0.6675, 0.1669, 0.5406], ["Ga", 0.8328, 0.5007, 0.5403], ["Ga", 0.9998, 0.8338, 0.5415], ["Ga", 0.0007, 0.3322, 0.5403], ["N", 0.0, 0.5, 0.5268], ["N", 0.1667, 0.8333, 0.5268], ["N", 0.0, 0.0, 0.5268], ["N", 0.1667, 0.3333, 0.5268], ["N", 0.3333, 0.6667, 0.5268], ["N", 0.3333, 0.1667, 0.5268], ["N", 0.5, 0.5, 0.5268], ["N", 0.6667, 0.8333, 0.5268], ["N", 0.5, 0.0, 0.5268], ["N", 0.6667, 0.3333, 0.5268], ["N", 0.8333, 0.6667, 0.5268], ["N", 0.8333, 0.1667, 0.5268], ["Ga", 0.0, 0.5, 0.4852], ["Ga", 0.1667, 0.8333, 0.4852], ["Ga", 0.0, 0.0, 0.4852], ["Ga", 0.1667, 0.3333, 0.4852], ["Ga", 0.3333, 0.6667, 0.4852], ["Ga", 0.3333, 0.1667, 0.4852], ["Ga", 0.5, 0.5, 0.4852], ["Ga", 0.6667, 0.8333, 0.4852], ["Ga", 0.5, 0.0, 0.4852], ["Ga", 0.6667, 0.3333, 0.4852], ["Ga", 0.8333, 0.6667, 0.4852], ["Ga", 0.8333, 0.1667, 0.4852], ["N", 0.1667, 0.6667, 0.4717], ["N", 0.3333, 1.0, 0.4717], ["N", 0.1667, 0.1667, 0.4717], ["N", 0.3333, 0.5, 0.4717], ["N", 0.5, 0.8333, 0.4717], ["N", 0.5, 0.3333, 0.4717], ["N", 0.6667, 0.6667, 0.4717], ["N", 0.8333, 1.0, 0.4717], ["N", 0.6667, 0.1667, 0.4717], ["N", 0.8333, 0.5, 0.4717], ["N", 0.0, 0.8333, 0.4717], ["N", 1.0, 0.3333, 0.4717], ["Ga", 0.1667, 0.6667, 0.4301], ["Ga", 0.3333, 1.0, 0.4301], ["Ga", 0.1667, 0.1667, 0.4301], ["Ga", 0.3333, 0.5, 0.4301], ["Ga", 0.5, 0.8333, 0.4301], ["Ga", 0.5, 0.3333, 0.4301], ["Ga", 0.6667, 0.6667, 0.4301], ["Ga", 0.8333, 1.0, 0.4301], ["Ga", 0.6667, 0.1667, 0.4301], ["Ga", 0.8333, 0.5, 0.4301], ["Ga", 0.0, 0.8333, 0.4301], ["Ga", 1.0, 0.3333, 0.4301], ["N", 0.0, 0.5, 0.4165], ["N", 0.1667, 0.8333, 0.4165], ["N", 0.0, 0.0, 0.4165], ["N", 0.1667, 0.3333, 0.4165], ["N", 0.3333, 0.6667, 0.4165], ["N", 0.3333, 0.1667, 0.4165], ["N", 0.5, 0.5, 0.4165], ["N", 0.6667, 0.8333, 0.4165], ["N", 0.5, 0.0, 0.4165], ["N", 0.6667, 0.3333, 0.4165], ["N", 0.8333, 0.6667, 0.4165], ["N", 0.8333, 0.1667, 0.4165], ["Ga", 0.0, 0.5, 0.375], ["Ga", 0.1667, 0.8333, 0.375], ["Ga", 0.0, 0.0, 0.375], ["Ga", 0.1667, 0.3333, 0.375], ["Ga", 0.3333, 0.6667, 0.375], ["Ga", 0.3333, 0.1667, 0.375], ["Ga", 0.5, 0.5, 0.375], ["Ga", 0.6667, 0.8333, 0.375], ["Ga", 0.5, 0.0, 0.375], ["Ga", 0.6667, 0.3333, 0.375], ["Ga", 0.8333, 0.6667, 0.375], ["Ga", 0.8333, 0.1667, 0.375], ["N", 0.1667, 0.6667, 0.3614], ["N", 0.3333, 1.0, 0.3614], ["N", 0.1667, 0.1667, 0.3614], ["N", 0.3333, 0.5, 0.3614], ["N", 0.5, 0.8333, 0.3614], ["N", 0.5, 0.3333, 0.3614], ["N", 0.6667, 0.6667, 0.3614], ["N", 0.8333, 1.0, 0.3614], ["N", 0.6667, 0.1667, 0.3614], ["N", 0.8333, 0.5, 0.3614], ["N", 0.0, 0.8333, 0.3614], ["N", 1.0, 0.3333, 0.3614], ["H", 0.3333, 1.0, 0.3398], ["H", 0.1667, 0.1667, 0.3398], ["H", 0.3333, 0.5, 0.3398], ["H", 0.5, 0.8333, 0.3398], ["H", 0.6667, 0.6667, 0.3398], ["H", 0.6667, 0.1667, 0.3398], ["H", 0.8333, 0.5, 0.3398], ["H", 0.0, 0.8333, 0.3398], ["H", 1.0, 0.3333, 0.3398], ["Ga", 0.0007, 0.4961, 0.9997], ["Ga", 0.1562, 0.84, 0.9938], ["Ga", 0.0003, 0.0035, 0.0053], ["Ga", 0.1674, 0.3334, 0.9995], ["Ga", 0.3406, 0.6761, 0.997], ["Ga", 0.3324, 0.1691, 0.0014], ["Ga", 0.5086, 0.5074, 0.9976], ["Ga", 0.6688, 0.8344, 0.0041], ["Ga", 0.4935, 0.9962, 0.0004], ["Ga", 0.6663, 0.329, 0.0009], ["Ga", 0.8336, 0.6586, 0.0014], ["Ga", 0.8274, 0.1602, 0.9995], ["N", 0.1675, 0.6731, 0.0094], ["N", 0.3248, 0.9979, 0.0127], ["N", 0.1695, 0.1721, 0.016], ["N", 0.3368, 0.5046, 0.0106], ["N", 0.5009, 0.8346, 0.0149], ["N", 0.5016, 0.3372, 0.0124], ["N", 0.6705, 0.6665, 0.0144], ["N", 0.8343, 0.0031, 0.0161], ["N", 0.662, 0.1611, 0.0138], ["N", 0.834, 0.4927, 0.0155], ["N", 0.9962, 0.8316, 0.0138], ["N", 0.9986, 0.3278, 0.0128], ["Ga", 0.1672, 0.6689, 0.0531], ["Ga", 0.3309, 0.9987, 0.0543], ["Ga", 0.1679, 0.1685, 0.0563], ["Ga", 0.3344, 0.5013, 0.0536], ["Ga", 0.4993, 0.8336, 0.0555], ["Ga", 0.5006, 0.3345, 0.0545], ["Ga", 0.6673, 0.6659, 0.0555], ["Ga", 0.8333, 0.0012, 0.0565], ["Ga", 0.666, 0.1656, 0.055], ["Ga", 0.8335, 0.4986, 0.0558], ["Ga", 0.0003, 0.8322, 0.0551], ["Ga", 0.9996, 0.3321, 0.0546], ["N", 0.0, 0.5, 0.0687], ["N", 0.1667, 0.8333, 0.0687], ["N", 0.0, 0.0, 0.0687], ["N", 0.1667, 0.3333, 0.0687], ["N", 0.3333, 0.6667, 0.0687], ["N", 0.3333, 0.1667, 0.0687], ["N", 0.5, 0.5, 0.0687], ["N", 0.6667, 0.8333, 0.0687], ["N", 0.5, 0.0, 0.0687], ["N", 0.6667, 0.3333, 0.0687], ["N", 0.8333, 0.6667, 0.0687], ["N", 0.8333, 0.1667, 0.0687], ["Ga", 0.0, 0.5, 0.1102], ["Ga", 0.1667, 0.8333, 0.1102], ["Ga", 0.0, 0.0, 0.1102], ["Ga", 0.1667, 0.3333, 0.1102], ["Ga", 0.3333, 0.6667, 0.1102], ["Ga", 0.3333, 0.1667, 0.1102], ["Ga", 0.5, 0.5, 0.1102], ["Ga", 0.6667, 0.8333, 0.1102], ["Ga", 0.5, 0.0, 0.1102], ["Ga", 0.6667, 0.3333, 0.1102], ["Ga", 0.8333, 0.6667, 0.1102], ["Ga", 0.8333, 0.1667, 0.1102], ["N", 0.1667, 0.6667, 0.1238], ["N", 0.3333, 1.0, 0.1238], ["N", 0.1667, 0.1667, 0.1238], ["N", 0.3333, 0.5, 0.1238], ["N", 0.5, 0.8333, 0.1238], ["N", 0.5, 0.3333, 0.1238], ["N", 0.6667, 0.6667, 0.1238], ["N", 0.8333, 1.0, 0.1238], ["N", 0.6667, 0.1667, 0.1238], ["N", 0.8333, 0.5, 0.1238], ["N", 0.0, 0.8333, 0.1238], ["N", 1.0, 0.3333, 0.1238], ["Ga", 0.1667, 0.6667, 0.1654], ["Ga", 0.3333, 1.0, 0.1654], ["Ga", 0.1667, 0.1667, 0.1654], ["Ga", 0.3333, 0.5, 0.1654], ["Ga", 0.5, 0.8333, 0.1654], ["Ga", 0.5, 0.3333, 0.1654], ["Ga", 0.6667, 0.6667, 0.1654], ["Ga", 0.8333, 1.0, 0.1654], ["Ga", 0.6667, 0.1667, 0.1654], ["Ga", 0.8333, 0.5, 0.1654], ["Ga", 0.0, 0.8333, 0.1654], ["Ga", 1.0, 0.3333, 0.1654], ["N", 0.0, 0.5, 0.1789], ["N", 0.1667, 0.8333, 0.1789], ["N", 0.0, 0.0, 0.1789], ["N", 0.1667, 0.3333, 0.1789], ["N", 0.3333, 0.6667, 0.1789], ["N", 0.3333, 0.1667, 0.1789], ["N", 0.5, 0.5, 0.1789], ["N", 0.6667, 0.8333, 0.1789], ["N", 0.5, 0.0, 0.1789], ["N", 0.6667, 0.3333, 0.1789], ["N", 0.8333, 0.6667, 0.1789], ["N", 0.8333, 0.1667, 0.1789], ["Ga", 0.0, 0.5, 0.2205], ["Ga", 0.1667, 0.8333, 0.2205], ["Ga", 0.0, 0.0, 0.2205], ["Ga", 0.1667, 0.3333, 0.2205], ["Ga", 0.3333, 0.6667, 0.2205], ["Ga", 0.3333, 0.1667, 0.2205], ["Ga", 0.5, 0.5, 0.2205], ["Ga", 0.6667, 0.8333, 0.2205], ["Ga", 0.5, 0.0, 0.2205], ["Ga", 0.6667, 0.3333, 0.2205], ["Ga", 0.8333, 0.6667, 0.2205], ["Ga", 0.8333, 0.1667, 0.2205], ["N", 0.1667, 0.6667, 0.2341], ["N", 0.3333, 1.0, 0.2341], ["N", 0.1667, 0.1667, 0.2341], ["N", 0.3333, 0.5, 0.2341], ["N", 0.5, 0.8333, 0.2341], ["N", 0.5, 0.3333, 0.2341], ["N", 0.6667, 0.6667, 0.2341], ["N", 0.8333, 1.0, 0.2341], ["N", 0.6667, 0.1667, 0.2341], ["N", 0.8333, 0.5, 0.2341], ["N", 0.0, 0.8333, 0.2341], ["N", 1.0, 0.3333, 0.2341], ["H", 0.3333, 1.0, 0.2557], ["H", 0.1667, 0.1667, 0.2557], ["H", 0.3333, 0.5, 0.2557], ["H", 0.5, 0.8333, 0.2557], ["H", 0.6667, 0.6667, 0.2557], ["H", 0.6667, 0.1667, 0.2557], ["H", 0.8333, 0.5, 0.2557], ["H", 0.0, 0.8333, 0.2557], ["H", 1.0, 0.3333, 0.2557], ["O", 0.3353, 0.823, 0.9178], ["O", 0.1442, 0.5527, 0.774], ["Ta", 0.9788, 0.8988, 0.9316], ["P", 0.0171, 0.5838, 0.648], ["O", 0.4671, 0.0794, 0.7259], ["O", 0.94, 0.0435, 0.7383], ["Ta", 0.245, 0.6288, 0.6977], ["O", 0.3172, 0.8337, 0.7078], ["P", 0.7347, 0.9709, 0.9451], ["P", 0.9189, 0.0895, 0.6533], ["P", 0.2433, 0.6869, 0.789], ["O", 0.895, 0.8629, 0.8496], ["Ta", 0.3093, 0.2151, 0.7259], ["O", 0.8955, 0.8266, 0.7089], ["O", 0.6366, 0.375, 0.8691], ["O", 0.5931, 0.9256, 0.9299], ["O", 0.1698, 0.3035, 0.9597], ["O", 0.7753, 0.6419, 0.776], ["O", 0.0846, 0.8549, 0.9564], ["O", 0.862, 0.6076, 0.9656], ["O", 0.8554, 0.4689, 0.9026], ["P", 0.6368, 0.6135, 0.9313], ["O", 0.7103, 0.343, 0.6333], ["O", 0.0831, 0.5555, 0.7171], ["P", 0.9345, 0.7807, 0.8669], ["P", 0.7344, 0.482, 0.8878], ["P", 0.5176, 0.7273, 0.7955], ["O", 0.5538, 0.649, 0.9131], ["O", 0.7048, 0.1075, 0.8332], ["O", 0.7824, 0.1092, 0.9613], ["O", 0.2571, 0.3329, 0.733], ["O", 0.7694, 0.4111, 0.7466], ["O", 0.7053, 0.8537, 0.9663], ["P", 0.6745, 0.0405, 0.8057], ["Ta", 0.8383, 0.4595, 0.9444], ["P", 0.7293, 0.3825, 0.6647], ["O", 0.6389, 0.456, 0.6704], ["O", 0.3801, 0.1685, 0.6332], ["O", 0.8459, 0.9825, 0.9246], ["Ta", 0.9608, 0.4504, 0.7523], ["O", 0.6996, 0.2761, 0.6859], ["P", 0.5223, 0.6902, 0.735], ["O", 0.5593, 0.5788, 0.7402], ["O", 0.8024, 0.6364, 0.8763], ["O", 0.3669, 0.6252, 0.7272], ["O", 0.0252, 0.0455, 0.9667], ["O", 0.0384, 0.2029, 0.6728], ["O", 0.6292, 0.6689, 0.6744], ["O", 0.9821, 0.0182, 0.6353], ["O", 0.1707, 0.6878, 0.8188], ["O", 0.0132, 0.3233, 0.7358], ["O", 0.2189, 0.4518, 0.68], ["Ta", 0.602, 0.8353, 0.6723], ["O", 0.3569, 0.6485, 0.8014], ["O", 0.0035, 0.6762, 0.6254], ["O", 0.2548, 0.1612, 0.819], ["O", 0.8094, 0.9941, 0.6739], ["O", 0.3744, 0.0434, 0.6775], ["O", 0.2199, 0.9105, 0.6357], ["O", 0.561, 0.9834, 0.6876], ["P", 0.0186, 0.6619, 0.8234], ["O", 0.3861, 0.3752, 0.7868], ["O", 0.7959, 0.0456, 0.7879], ["O", 0.5407, 0.7747, 0.7633], ["O", 0.0384, 0.7359, 0.8532], ["O", 0.1397, 0.0278, 0.7186], ["P", 0.6365, 0.5755, 0.6524], ["O", 0.1312, 0.1063, 0.922], ["O", 0.7557, 0.1828, 0.7416], ["O", 0.6124, 0.8041, 0.7145], ["O", 0.1462, 0.6648, 0.6654], ["Ta", 0.5756, 0.464, 0.7736], ["O", 0.2137, 0.3286, 0.6349], ["O", 0.7675, 0.6487, 0.6344], ["O", 0.9852, 0.4522, 0.9612], ["O", 0.9185, 0.327, 0.7834], ["O", 0.7974, 0.7347, 0.9337], ["P", 0.9315, 0.7244, 0.7721], ["O", 0.5691, 0.6277, 0.8006], ["O", 0.6356, 0.8427, 0.6328], ["O", 0.006, 0.7684, 0.8024], ["O", 0.6845, 0.3185, 0.9622], ["O", 0.4009, 0.7197, 0.9599], ["O", 0.5802, 0.866, 0.8115], ["O", 0.27, 0.139, 0.7651], ["O", 0.8672, 0.1662, 0.6339], ["P", 0.1656, 0.1671, 0.9518], ["O", 0.2869, 0.263, 0.6811], ["O", 0.4795, 0.0057, 0.6333], ["O", 0.9878, 0.8726, 0.7596], ["O", 0.9932, 0.6508, 0.7562], ["O", 0.0123, 0.8444, 0.8955], ["P", 0.4353, 0.9796, 0.7012], ["O", 0.2968, 0.1692, 0.963], ["O", 0.5859, 0.0753, 0.7846], ["P", 0.1993, 0.3165, 0.6674], ["P", 0.3624, 0.0304, 0.6444], ["O", 0.4394, 0.9619, 0.9633], ["O", 0.5796, 0.5482, 0.9608], ["P", 0.4295, 0.85, 0.9414], ["O", 0.1184, 0.2261, 0.7841], ["O", 0.5054, 0.5049, 0.6337], ["O", 0.3066, 0.821, 0.7745], ["O", 0.6663, 0.4925, 0.9185], ["O", 0.8858, 0.5154, 0.6678], ["O", 0.4119, 0.7207, 0.6697], ["O", 0.0231, 0.4669, 0.6315], ["P", 0.9852, 0.9385, 0.7283], ["P", 0.2568, 0.2187, 0.7913], ["O", 0.9026, 0.5201, 0.8209], ["Ta", 0.9515, 0.1873, 0.7649], ["Ta", 0.6233, 0.2155, 0.7548], ["O", 0.612, 0.3334, 0.7884], ["O", 0.5066, 0.3224, 0.7404]]}, "definitions": "The barrier for holes is the channel's valence edge less the insulator's, and that for electrons is the insulator's conduction edge less the channel's. By our own rule, the glass's valence edge passes over one filled level for every 20 anions, which in oxides usually puts it 0.2 to 0.7 eV under the highest, and with nitrogen can put it further. Its conduction edge passes over up to as many empty levels that are spread over fewer than ten atoms.", "run_times": ["r²SCAN and HSE06 on the channel's crystal (4 atoms): 11 s on 16 vCPUs (Intel Xeon).", "melt, quench and vibrations of the glass with PET-MAD, 6 runs (105 atoms): 1,469 to 3,062 s each on 4 vCPUs (AMD EPYC, Intel Xeon).", "r²SCAN relaxation of the glass in the DFT code, 6 runs (105 atoms): 200 to 850 s each on 16 vCPUs (AMD EPYC, Intel Xeon).", "levels of the glass in the DFT code, once with HSE06 and twice with dielectric-dependent PBE0, 6 runs (105 atoms): 244 to 574 s each on 16 vCPUs (AMD EPYC, Intel Xeon).", "melt and quench of the insulator on the channel with PET-MAD, 10 runs (282 atoms): 712 to 2,205 s each on 16 vCPUs (AMD EPYC, Intel Xeon).", "r²SCAN relaxation of the stack in the DFT code, 10 runs (372 atoms): 565 to 1,370 s each on 16 vCPUs (AMD EPYC, Intel Xeon)."]}